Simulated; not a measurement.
{"formula": "Ag6Au5Sn", "space_group": "Immm", "property": "Mössbauer parameters", "of": {"nucleus": "197Au"}, "method": {"name": "r²SCAN", "program": "dft", "known_error": "Those of linear gold(I) were 11 to 38% too small, and those of square-planar gold(III) up to 1.9 mm/s off, most of all where the measured one is near zero."}, "notes": ["Spin–orbit coupling is left out, which can move the gradients at and beside Au and Sn. In our tests it moved some heavy elements' by next to nothing, and Bi's in Bi₂Se₃ by over half."], "caution": "Some of these results are doubtful; see the notes after them.", "values": {"sites": {"Au1": {"isomer_shift_mm_per_s": null, "quadrupole_splitting_mm_per_s": 0.72, "Vzz_1e21_V_per_m2": 6.81, "asymmetry": 0.09, "Vzz_axis": "along b"}, "Au2": {"isomer_shift_mm_per_s": null, "quadrupole_splitting_mm_per_s": 0.45, "Vzz_1e21_V_per_m2": 4.22, "asymmetry": 0.2, "Vzz_axis": "along b"}, "Au3": {"isomer_shift_mm_per_s": null, "quadrupole_splitting_mm_per_s": 0.17}}}, "structure": {"cell": {"a": 4.067, "b": 8.466, "c": 12.442}, "sites": [["Ag", "4g", 0, 0.2421, 0], ["Ag", "8l", 0, 0.2541, 0.3317], ["Au", "2b", 0, 0.5, 0.5], ["Au", "4i", 0, 0, 0.1671], ["Au", "4j", 0.5, 0, 0.3331], ["Sn", "2c", 0.5, 0.5, 0]], "relaxed_in": "r²SCAN", "starting_structure": "a calculated one from the Alexandria database"}, "ground_state": {"method": "r²SCAN", "program": "dft", "energy_above_hull_meV_per_atom": 26, "magnetic_order": "none"}, "notes_on_the_results": {"notes": ["The parameters are for atoms at rest. Velocities are for the γ ray of 77.3 keV. The splitting has the sign of eQVzz, for the ground level's tabulated quadrupole moment Q of +547 mb (Stone, IAEA, INDC(NDS)-0833, 2021). A site's number counts its element's sites in the structure's order.", "At Au1 the isomer shift comes out as +0.73 mm/s.", "At Au1, a coarser mesh of k-points changes the quadrupole splitting by 0.11 mm/s.", "At Au2 the isomer shift comes out as +0.62 mm/s.", "At Au2, a coarser mesh of k-points changes the quadrupole splitting by 0.05 mm/s.", "At Au3 the isomer shift comes out as +1.33 mm/s.", "At Au3, a coarser mesh of k-points changes the quadrupole splitting by 0.10 mm/s.", "So its gradient, in 10²¹ V/m², isn't given as a value: Vzz = +1.43 along a and η = 0.88.", "By Löwdin's projections in the DFT code, Au1's d orbitals hold 9.80 electrons, and dxy + dx²−y² − (dxz + dyz)/2 − dz² is −0.01, with z along the axis of Vzz; Au2's d orbitals hold 9.79 electrons, and dxy + dx²−y² − (dxz + dyz)/2 − dz² is −0.01, with z along the axis of Vzz; Au3's d orbitals hold 9.75 electrons, and dxy + dx²−y² − (dxz + dyz)/2 − dz² is +0.02, with z along the axis of Vzz. These counts move charge from anions to cations, so they compare only between sites with like neighbours, and to about 0.03 electron. A positive imbalance makes Vzz more positive, but uneven p orbitals, which aren't counted, often outweigh it.", "The isomer shift is against a source in Pt, from the density at the nucleus by a straight line that is fitted to the measured shifts of 12 sites. It misses those by nearly a fifth of their range, so the shift isn't given as a value."]}, "run_times": {"this_property": ["r²SCAN single point with electric field gradients (12 atoms, 864 k-points): 2.4 min on 4 vCPUs (Intel Xeon).", "r²SCAN single point with electric field gradients on a coarser k-mesh as a check (12 atoms, 384 k-points): 69 s on 4 vCPUs (Intel Xeon).", "r²SCAN single point (12 atoms, 384 k-points): 50 s on 4 vCPUs (AMD EPYC).", "Together these used 17 vCPU-minutes."]}}